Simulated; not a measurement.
{"material": "amorphous Ta₅₁Al₃₁Nb₁₈ oxide", "nominal_atomic_percent": {"Al": 9.72, "Nb": 5.64, "O": 68.65, "Ta": 15.99}, "how_its_cells_were_made": "The learned potential PET-MAD-S 1.6 cooled 6 melts of about 101 atoms (starting temperature 4000 to 4500 K) at 89 to 98 K/ps, with its pressure corrected to DFT's, to 45% of their starting temperature, and then to 300 K in a few ps. VASP, in r²SCAN+rVV10 without spin, then relaxed each glass's atoms and volume at 0 K. Springs kept the hot anions from pairing. So fast a quench leaves more disorder than a real glass has, and the composition may really crystallise or unmix.", "cell": "Number 3 of 6. One cell's values scatter about the glass's.", "atoms_in_the_cell": {"Al": 10, "Nb": 5, "O": 70, "Ta": 17}, "structure": {"method": "A learned potential's quench, last relaxed in r²SCAN+rVV10 by our DFT code.", "cubic_cell_side_angstrom": 11.174, "positions_angstrom": {"Al": [[3.05, 0.47, 3.92], [7.91, 2.49, 4.33], [1.39, 4.85, 4.72], [0.79, 2.8, 10.17], [2.81, 5.52, 2.01], [10.42, 6.96, 5.83], [5.57, 1.25, 6.0], [11.17, 10.33, 0.7], [9.24, 2.25, 8.87], [0.97, 1.95, 1.85]], "Nb": [[7.87, 5.97, 4.42], [8.47, 5.86, 0.78], [10.89, 8.18, 8.5], [6.4, 9.63, 7.8], [10.36, 3.47, 5.86]], "O": [[3.15, 4.83, 0.34], [8.48, 2.01, 2.73], [7.96, 7.86, 3.87], [0.62, 9.88, 8.61], [10.96, 5.36, 5.36], [8.56, 4.1, 5.03], [6.42, 5.74, 1.42], [4.22, 6.61, 2.31], [10.95, 8.52, 6.49], [8.26, 0.92, 0.14], [5.62, 11.16, 7.27], [2.01, 1.52, 3.09], [7.87, 9.81, 6.62], [5.59, 2.75, 6.95], [7.14, 10.03, 9.46], [10.21, 6.52, 1.21], [2.56, 10.94, 7.4], [6.07, 5.74, 4.24], [10.91, 9.05, 1.99], [4.57, 2.85, 9.62], [5.99, 10.15, 0.59], [0.96, 3.25, 5.32], [4.69, 5.94, 7.13], [3.63, 4.22, 2.99], [2.15, 8.25, 6.95], [4.79, 8.48, 7.67], [4.29, 8.2, 4.89], [10.88, 3.19, 1.88], [7.54, 2.6, 9.23], [2.1, 10.33, 4.75], [2.0, 8.07, 3.12], [0.6, 7.31, 9.92], [1.3, 5.47, 3.06], [10.45, 6.38, 7.72], [5.74, 5.16, 9.55], [10.53, 7.49, 4.0], [10.09, 3.29, 7.66], [5.37, 7.75, 10.45], [10.88, 0.76, 1.32], [2.56, 5.9, 5.44], [7.66, 7.73, 0.7], [8.56, 5.51, 2.81], [1.58, 10.43, 11.1], [9.41, 10.33, 4.46], [6.33, 3.17, 3.74], [3.7, 10.47, 2.63], [5.42, 3.44, 1.11], [9.03, 0.8, 7.91], [10.95, 11.13, 6.32], [1.1, 4.45, 9.67], [8.29, 10.0, 1.93], [10.26, 2.43, 10.29], [9.15, 8.26, 8.81], [1.55, 1.56, 9.19], [5.75, 8.58, 2.71], [4.06, 1.17, 0.8], [8.68, 5.86, 10.01], [3.2, 6.59, 9.18], [9.82, 9.87, 10.83], [8.48, 3.96, 0.67], [4.36, 0.98, 4.87], [3.88, 10.58, 9.84], [6.93, 7.41, 8.16], [9.59, 1.88, 5.17], [1.73, 6.68, 0.97], [1.87, 2.57, 0.41], [7.51, 4.77, 7.7], [8.66, 6.68, 6.09], [7.31, 1.16, 5.43], [3.83, 8.62, 1.01]], "Ta": [[5.76, 7.57, 1.15], [9.22, 9.06, 3.21], [0.43, 7.19, 2.4], [1.9, 5.97, 10.32], [8.49, 6.3, 8.18], [5.16, 6.78, 8.85], [2.09, 10.99, 9.27], [1.28, 10.01, 6.36], [3.92, 2.94, 0.16], [9.0, 0.18, 6.16], [9.36, 2.33, 1.17], [3.81, 8.6, 3.09], [4.2, 10.47, 0.55], [6.17, 3.54, 8.5], [5.46, 4.46, 2.79], [8.03, 10.3, 0.01], [3.56, 7.21, 6.29]]}}, "density": {"method": "The volume that VASP's r²SCAN+rVV10 gave after the learned potential's quench.", "known_error": "It was 4% from the measured density (root mean square) in 45 oxide glasses and dense films.", "g_per_cm3": 5.87}, "thermal_conductivity": {"method": "Calculated by the harmonic theory of Allen and Feldman, in r²SCAN+rVV10 without spin, by our plane-wave PAW DFT code. That relaxed the cell's atoms again at its volume, to 0.003 eV/Å, and found its force constants by perturbation theory, at 500 eV and Γ. They were interpolated to 4×4×4 wavevectors, with the long-ranged forces of the Born charges. A mode's diffusivity sums its couplings to the others by the heat flux, and we gave that sum's delta function a Gaussian's standard deviation of 1.2 meV, which is four spacings of the lower half of the modes. The modes have Bose–Einstein statistics, and the structure is frozen at every temperature. Anharmonicity, the long free paths of sound waves, any electrons' heat and a film's interfaces are left out.", "known_error": "It usually reads low, and it failed its check on films. For about 55 bulk oxide glasses at room temperature, it gave a median 0.8 of the measured value, and 0.65 to 1.1 for eight in ten. About a quarter of those were measured as diffusivities, which we multiplied by our own heat capacities. For 19 oxide and nitride films the median was 0.8 too, but that range was 0.5 to 1.6, and it predicted the changes between one laboratory's films no better than assuming none. In–Zn and In–Ga–Zn oxides read 0.45 to 0.75, and no oxide of Hf or Zr could be checked. Other temperatures are nearly unchecked, and the cold values can be much lower still, as Si₃N₄'s was at 100 K.", "cautions": ["Some of these results are doubtful; see the notes after them."], "at_300_k_w_per_m_k": 0.675, "along_x_y_and_z_at_300_k_w_per_m_k": [0.716, 0.649, 0.662], "by_temperature_w_per_m_k": {"100 K": 0.349, "150 K": 0.471, "200 K": 0.559, "250 K": 0.625, "300 K": 0.675, "400 K": 0.743, "500 K": 0.783, "600 K": 0.808}, "notes_on_the_results": {"cautions": ["In this cell, some interpolated modes away from Γ are imaginary, and are left out."]}}, "dielectric_response": {"method": "Perturbation theory in r²SCAN+rVV10 by our DFT code, on a shifted 2×2×2 mesh, with the ions' part from the harmonic modes at Γ. One soft mode can dominate that part in a cell.", "known_error": "These weren't themselves checked against measurements. In 356 oxide cells both constants were a median 2% above those of a method in VASP, whose static constant erred by about 25% against measured oxides. That one was 1.6 to 1.8 times too high for five of nine films with much La or Zr, and only 0.4 to 0.6 of the four highest measured constants, those of Nb₂O₅, SrTa₂O₆, LaLuO₃ and a bismuth borate.", "electronic_dielectric_constant": 3.79, "static_dielectric_constant": 14.1, "mean_born_charges_e": {"Al": 3.11, "Nb": 5.59, "O": -2.26, "Ta": 5.82}}, "run_times": ["r²SCAN+rVV10 relaxation, perturbation theory with a field and Allen–Feldman sums in our DFT code (102 atoms): 572 s on 16 vCPUs (AMD EPYC)."]}